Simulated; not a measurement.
{"material": "amorphous SiO₂/largely crystalline HfO₂ with an oxide layer of 75% Ge and 25% Dy", "family": "dipole layers between amorphous silica and largely crystalline hafnia", "design": {"dopant": "Dy", "codopant": "Ge", "share": 75}, "added_cations_1e14_per_cm2": {"Dy": 1.81, "Ge": 5.44}, "method": "Learned potentials made this structure. NEP89 quenched the two films, and PET-MAD relaxed them, and then, with every mass set to 25 u, melted the middle of the stack at 5000 K, held it at 3200 K for 4.5 ps, cooled it to 1400 K in 9 ps and then to 100 K, and relaxed it. r²SCAN in our DFT code at 500 eV (PAW, Γ point, dipole correction) then relaxed it for up to 12 steps, towards 0.12 eV/Å. Atoms tagged 0 stayed where the potentials put them, and those tagged 2 moved as one body. The undoped stacks' and crystalline oxides' values were calculated beforehand in our DFT code, with the same PAW files. A threshold shift is the vacuum step of a blank, which is the same stack with a layer of HfO₂, less this stack's. The learned potential is poor for open 4f shells, so it melted Y in place of Dy, and only the DFT relaxation tells the two apart. There Dy is trivalent, with its 4f electrons held in the core, so their levels are left out of the gap.", "check_against_measurements": "This method missed its check: for six elements, differences between mean shifts were 0.32 V off, where 0.25 was allowed and predicting no change gives 0.44. That supports a large change's direction, and not its size. The other quantities are unchecked. Measured with Dy alone, in other stacks: about −0.25 V from a 1 nm cap, of which an unknown share reached the interface (Van Elshocht et al., Journal of Vacuum Science and Technology B 27, 209, 2009). No measured shift was compared for Ge.", "limits": "There is no silicon channel, gate metal or fixed charge, and the layer was put at the interface by hand. The potentials have no explicit long-range electrostatics. PET-MAD's energies favour large dipoles more than r²SCAN's do, so it probably exaggerates differences between layers. The slab's free faces can set its gap. The melt's height is fixed by an assumed volume for each oxide, which the added thickness mostly repeats.", "note": "This is one small glass. Its step scatters from glass to glass by 0.6 to 1.2 V, depending on the layer, so only the mean of many is a prediction. A state's shares are as our DFT code divides it among the atoms, and another division would give other shares.", "caution": "Some of these results are doubtful; see the notes after them.", "zero_of_the_shifts": "The blank only adds HfO₂ to HfO₂, which should shift nothing, yet its vacuum step lies 0.26 ± 0.05 V from that of the stack with no layer, for an unknown cause. So the zero of these shifts is unsure by about that much, and those from the blank were mostly more negative than the measured ones. This layer's mean shift is negative from the blank and positive from the stack with no layer, so the calculation doesn't show which way it moves a threshold.", "threshold_shift_of_all_cells_V": {"mean": -0.14, "standard_error": 0.072, "cells": 127, "mean_from_the_stack_with_no_layer": 0.128}, "r2SCAN": {"vacuum_step_hafnia_less_silica_eV": -1.825, "slab_gap_eV": 3.857, "highest_filled_state_shares": {"Si": 0.0, "O": 0.94, "Hf": 0.04, "Dy": 0.01, "Ge": 0.0}, "lowest_empty_state_shares": {"Si": 0.03, "O": 0.6, "Hf": 0.1, "Dy": 0.04, "Ge": 0.23}, "threshold_shift_V": -0.007, "largest_force_left_eV_per_angstrom": 0.089, "dopants": {"Dy": {"effective_coordination_number": 4.31, "oxygen_bond_angstrom": 2.213, "share_of_its_oxygens_on_Si": 0.1, "share_of_its_oxygens_on_Hf": 0.6}, "Ge": {"effective_coordination_number": 4.09, "oxygen_bond_angstrom": 1.767, "share_of_its_oxygens_on_Si": 0.33, "share_of_its_oxygens_on_Hf": 0.43}}, "Si_O_Si_bridges": 42, "oxygens_on_one_Si": 12, "O_O_bonds": 0}, "structure_from_the_learned_potentials": {"cell_angstrom": [10.5, 10.5, 29.0], "elements": "Si O O O O Si O Si O O O O O O O O Si O O O O Si Si O Si Si Si Si O O O O O O O O O Si O O O Si Si O O O Si O Si Si Si Si O O Si O O O O O O O Si Si O O Si Si O Si O O Hf O O O Hf O O Hf O Hf Hf Hf O O O Hf Hf Hf O O O O O O O O O O O Hf O Hf Hf O O O Hf Hf O Hf O Hf O O O O O Hf Hf O O O O O Hf O O O O Hf Hf O Hf O O O O O O O Hf Hf Dy Dy O Ge O Ge O O O Ge O O O O O O O Ge Ge O O Ge O", "tags": "11111001100110100000000001110111011111111100100110011011011010110000000121211111112121121212121212212222112111111121222221222111221221112222122211111111111111111111111", "positions_angstrom": [[1.246, 0.648, 11.584], [7.99, 7.035, 11.024], [6.562, 10.013, 12.03], [1.924, 1.957, 12.379], [4.333, 0.032, 10.406], [8.188, 0.898, 6.695], [1.486, 5.811, 5.047], [4.958, 10.219, 11.896], [3.683, 3.578, 11.683], [5.612, 6.841, 7.043], [10.018, 4.666, 8.306], [6.905, 4.883, 11.76], [2.209, 8.409, 14.772], [2.063, 1.444, 7.666], [9.1, 9.072, 9.964], [3.98, 1.221, 5.718], [5.26, 0.381, 6.289], [0.76, 6.857, 7.362], [5.217, 0.581, 7.889], [10.128, 4.132, 5.799], [8.543, 2.496, 7.022], [6.962, 6.324, 7.842], [1.515, 7.2, 5.956], [6.756, 0.891, 5.883], [4.861, 9.972, 8.997], [1.444, 6.256, 11.197], [10.009, 2.316, 10.462], [7.59, 9.405, 13.132], [9.312, 0.175, 5.721], [5.315, 6.888, 11.186], [9.031, 1.983, 15.937], [2.75, 7.055, 11.648], [3.102, 7.544, 6.169], [1.63, 9.898, 12.508], [6.481, 2.643, 12.661], [4.435, 0.964, 12.771], [6.309, 9.36, 9.501], [1.494, 7.625, 15.998], [1.625, 0.256, 10.028], [10.158, 1.596, 8.996], [6.566, 5.629, 9.251], [7.765, 3.62, 12.272], [1.259, 4.335, 5.76], [4.125, 8.691, 8.304], [1.56, 5.796, 9.637], [7.865, 5.227, 6.976], [2.407, 1.551, 6.036], [0.116, 7.183, 11.334], [2.014, 3.445, 11.669], [0.943, 5.465, 8.183], [9.067, 4.085, 7.055], [7.813, 9.152, 8.963], [7.837, 0.178, 14.125], [0.387, 9.993, 7.586], [9.237, 8.028, 11.206], [10.187, 1.098, 11.547], [1.448, 0.438, 5.34], [8.665, 3.082, 10.955], [8.634, 9.518, 16.386], [7.754, 7.709, 8.274], [0.943, 3.16, 10.452], [8.077, 10.421, 8.041], [6.678, 6.131, 10.796], [4.209, 7.314, 12.303], [0.643, 8.482, 5.403], [5.111, 9.277, 5.964], [0.287, 9.986, 5.962], [4.492, 8.036, 6.847], [2.027, 2.975, 5.302], [0.948, 0.635, 8.587], [1.867, 4.512, 7.263], [7.797, 6.63, 16.184], [8.47, 9.68, 22.415], [5.984, 1.852, 17.607], [4.589, 9.673, 23.901], [3.442, 2.699, 20.207], [9.933, 0.863, 19.731], [10.463, 7.138, 15.511], [3.108, 2.832, 16.739], [2.517, 6.035, 18.495], [1.221, 8.641, 17.232], [5.058, 7.934, 19.783], [0.635, 0.919, 23.512], [2.264, 9.677, 18.604], [7.355, 0.931, 22.132], [8.792, 6.147, 20.213], [3.618, 6.05, 20.288], [5.887, 0.926, 23.526], [7.631, 6.087, 18.452], [3.227, 6.164, 22.421], [0.91, 0.874, 18.224], [1.78, 9.666, 23.939], [5.678, 5.19, 15.896], [4.59, 6.168, 23.903], [5.898, 9.867, 19.524], [1.782, 6.164, 23.94], [4.191, 3.054, 14.484], [7.035, 6.18, 23.953], [1.785, 2.665, 23.939], [0.865, 6.416, 19.645], [4.64, 4.424, 21.938], [0.638, 7.917, 23.516], [4.636, 0.921, 21.94], [0.637, 4.417, 23.515], [2.129, 2.457, 18.624], [3.472, 0.78, 18.333], [4.592, 2.676, 23.894], [2.3, 6.349, 16.51], [5.061, 3.607, 16.729], [10.021, 7.986, 19.898], [9.209, 4.695, 17.927], [4.737, 0.91, 19.883], [3.504, 7.942, 18.498], [10.219, 4.475, 19.649], [9.882, 0.931, 21.928], [6.033, 2.518, 20.157], [9.887, 7.925, 21.932], [4.64, 7.916, 21.943], [9.84, 9.68, 23.886], [5.886, 4.426, 23.528], [8.473, 6.18, 22.421], [0.786, 9.554, 19.929], [7.358, 7.928, 22.135], [7.035, 2.678, 23.948], [7.032, 9.678, 23.945], [6.661, 4.156, 18.326], [5.09, 4.446, 19.954], [4.088, 4.607, 18.212], [2.109, 0.916, 22.124], [9.841, 6.175, 23.894], [8.644, 2.895, 20.119], [8.471, 2.681, 22.417], [3.226, 9.667, 22.422], [9.197, 7.58, 18.108], [5.866, 7.132, 15.132], [8.807, 9.631, 20.318], [9.884, 4.428, 21.932], [2.113, 7.915, 22.131], [7.357, 4.433, 22.137], [2.109, 4.416, 22.126], [0.608, 2.604, 20.017], [9.843, 2.676, 23.888], [5.888, 7.924, 23.53], [3.225, 2.668, 22.417], [9.656, 3.951, 15.452], [6.62, 9.887, 17.439], [5.451, 8.76, 16.074], [2.568, 2.446, 15.104], [6.506, 7.781, 18.323], [9.09, 7.794, 16.364], [2.695, 0.701, 15.026], [7.058, 8.074, 13.855], [4.265, 8.919, 12.511], [9.11, 0.42, 15.278], [9.031, 8.955, 12.515], [4.524, 6.646, 13.722], [3.496, 9.703, 20.358], [8.291, 1.033, 18.491], [8.681, 3.894, 13.555], [1.454, 4.903, 12.144], [1.098, 3.277, 14.873], [7.314, 2.48, 18.861], [4.745, 2.665, 12.798], [1.383, 4.312, 18.362], [0.113, 10.296, 14.772], [1.726, 9.988, 14.242], [6.161, 6.098, 20.017]]}, "structure_after_r2SCAN": {"cell_angstrom": [10.5, 10.5, 29.0], "elements": "Si O O O O Si O Si O O O O O O O O Si O O O O Si Si O Si Si Si Si O O O O O O O O O Si O O O Si Si O O O Si O Si Si Si Si O O Si O O O O O O O Si Si O O Si Si O Si O O Hf O O O Hf O O Hf O Hf Hf Hf O O O Hf Hf Hf O O O O O O O O O O O Hf O Hf Hf O O O Hf Hf O Hf O Hf O O O O O Hf Hf O O O O O Hf O O O O Hf Hf O Hf O O O O O O O Hf Hf Dy Dy O Ge O Ge O O O Ge O O O O O O O Ge Ge O O Ge O", "tags": "11111001100110100000000001110111011111111100100110011011011010110000000121211111112121121212121212212222112111111121222221222111221221112222122211111111111111111111111", "positions_angstrom": [[1.137, 0.546, 11.583], [7.872, 6.987, 11.015], [6.43, 9.821, 12.067], [1.813, 1.838, 12.415], [4.287, -0.044, 10.414], [8.188, 0.898, 6.695], [1.486, 5.811, 5.047], [4.839, 10.063, 11.912], [3.544, 3.449, 11.683], [5.612, 6.841, 7.043], [10.018, 4.666, 8.306], [6.817, 4.802, 11.74], [1.902, 8.002, 14.61], [2.063, 1.444, 7.666], [9.05, 9.032, 10.019], [3.98, 1.221, 5.718], [5.26, 0.381, 6.289], [0.76, 6.857, 7.362], [5.217, 0.581, 7.889], [10.128, 4.132, 5.799], [8.543, 2.496, 7.022], [6.962, 6.324, 7.842], [1.515, 7.2, 5.956], [6.756, 0.891, 5.883], [4.861, 9.972, 8.997], [1.321, 6.162, 11.214], [9.905, 2.233, 10.46], [7.411, 9.191, 13.193], [9.312, 0.175, 5.721], [5.208, 6.797, 11.117], [8.956, 1.674, 15.982], [2.625, 6.976, 11.606], [3.102, 7.544, 6.169], [1.432, 9.734, 12.445], [6.306, 2.521, 12.556], [4.309, 0.792, 12.801], [6.307, 9.37, 9.5], [1.171, 7.221, 15.838], [1.591, 0.236, 10.033], [10.132, 1.567, 8.982], [6.544, 5.587, 9.22], [7.611, 3.49, 12.233], [1.259, 4.335, 5.76], [4.125, 8.691, 8.304], [1.501, 5.719, 9.662], [7.865, 5.227, 6.976], [2.407, 1.551, 6.036], [-0.012, 7.075, 11.355], [1.884, 3.355, 11.72], [0.943, 5.465, 8.183], [9.067, 4.085, 7.055], [7.806, 9.151, 8.968], [7.605, -0.05, 14.226], [0.387, 9.993, 7.586], [9.129, 7.953, 11.239], [10.083, 1.003, 11.526], [1.448, 0.438, 5.34], [8.54, 2.975, 10.932], [8.382, 9.162, 16.383], [7.754, 7.709, 8.274], [0.815, 3.098, 10.516], [8.077, 10.421, 8.041], [6.592, 6.053, 10.774], [4.089, 7.17, 12.235], [0.643, 8.482, 5.403], [5.111, 9.277, 5.964], [0.287, 9.986, 5.962], [4.492, 8.036, 6.847], [2.027, 2.975, 5.302], [0.948, 0.635, 8.587], [1.867, 4.512, 7.263], [7.497, 6.278, 16.09], [8.117, 9.216, 22.307], [5.688, 1.44, 17.434], [4.237, 9.209, 23.793], [3.078, 2.242, 20.103], [9.591, 0.404, 19.613], [10.132, 6.762, 15.368], [2.811, 2.419, 16.65], [2.161, 5.57, 18.374], [0.916, 8.262, 17.052], [4.702, 7.498, 19.655], [0.283, 0.455, 23.404], [1.92, 9.228, 18.481], [7.002, 0.467, 22.024], [8.427, 5.696, 20.094], [3.252, 5.586, 20.184], [5.534, 0.462, 23.418], [7.268, 5.675, 18.312], [2.874, 5.7, 22.313], [0.563, 0.422, 18.126], [1.428, 9.202, 23.831], [5.332, 4.913, 15.92], [4.237, 5.704, 23.795], [5.54, 9.435, 19.4], [1.429, 5.7, 23.832], [3.963, 2.794, 14.456], [6.682, 5.716, 23.845], [1.432, 2.201, 23.831], [0.513, 5.955, 19.535], [4.287, 3.96, 21.83], [0.285, 7.453, 23.408], [4.283, 0.457, 21.832], [0.284, 3.953, 23.407], [1.781, 2.009, 18.507], [3.127, 0.331, 18.22], [4.24, 2.212, 23.786], [1.909, 5.919, 16.396], [4.747, 3.24, 16.61], [9.67, 7.526, 19.799], [8.865, 4.292, 17.801], [4.37, 0.458, 19.784], [3.144, 7.475, 18.387], [9.857, 4.035, 19.524], [9.53, 0.467, 21.82], [5.677, 2.054, 20.024], [9.534, 7.461, 21.824], [4.287, 7.452, 21.835], [9.487, 9.216, 23.778], [5.534, 3.962, 23.42], [8.12, 5.716, 22.313], [0.435, 9.081, 19.795], [7.005, 7.464, 22.027], [6.683, 2.214, 23.84], [6.68, 9.214, 23.837], [6.319, 3.731, 18.234], [4.746, 4.01, 19.851], [3.733, 4.173, 18.122], [1.756, 0.452, 22.016], [9.488, 5.71, 23.786], [8.281, 2.457, 20.003], [8.118, 2.217, 22.309], [2.873, 9.203, 22.314], [8.887, 7.138, 17.999], [5.618, 6.821, 15.082], [8.454, 9.17, 20.212], [9.532, 3.964, 21.824], [1.76, 7.451, 22.023], [7.004, 3.969, 22.029], [1.756, 3.952, 22.018], [0.248, 2.158, 19.897], [9.49, 2.212, 23.78], [5.536, 7.46, 23.422], [2.872, 2.204, 22.309], [9.491, 3.658, 15.439], [6.289, 9.518, 17.321], [5.08, 8.422, 15.976], [2.325, 2.088, 14.982], [6.148, 7.372, 18.194], [8.796, 7.434, 16.265], [2.46, 0.342, 14.942], [6.893, 7.85, 13.904], [4.126, 8.766, 12.514], [8.931, 0.101, 15.339], [8.876, 8.816, 12.579], [4.379, 6.383, 13.593], [3.142, 9.242, 20.246], [7.952, 0.586, 18.386], [8.475, 3.689, 13.563], [1.35, 4.826, 12.19], [0.891, 2.978, 14.752], [6.964, 2.038, 18.731], [4.587, 2.495, 12.767], [1.01, 3.856, 18.225], [-0.124, 9.893, 14.766], [1.477, 9.63, 14.174], [5.8, 5.675, 19.893]]}, "notes_on_the_results": {"known_limit": "Where our DFT code holds a lanthanide's 4f shell in the core, it uses pslibrary's PAW files with an added f projector. That projector was set by agreement with VASP, so a repeat in VASP isn't wholly independent. "}, "run_times": ["melt and quench of 2 cells with the learned potential PET-MAD, 64 runs (167 atoms): 2,056 to 4,812 s each on 4 vCPUs (AMD EPYC, Intel Xeon).", "r²SCAN relaxation in our DFT code, 127 runs (167 atoms): 103 to 2,742 s each on 16 vCPUs (AMD EPYC, Intel Xeon).", "HSE06 single point in our DFT code, 4 runs (167 atoms): 572 to 2,752 s each on 16 vCPUs (AMD EPYC, Intel Xeon)."]}